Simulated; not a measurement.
{"formula": "La4CS3", "space_group": "P2/c", "property": "relaxed structure and formation energy", "method": {"name": "r²SCAN", "program": "dft", "known_error": "On compounds other than oxides and halides in our tests, it missed measured formation enthalpies by 0.06 eV per atom and volumes by 1.6% on average. Its competing phases and elements may have used one too. Put on one zero, their energies agreed within 0.13 meV per atom in nine of ten, but about one magnetic run in fifty ended in another state."}, "notes": ["A learned potential took the relaxation's first steps, and DFT finished it. No distortion of lower symmetry was looked for, except any that an order of spins or orbitals brings, so the crystal may be unstable against one.", "The hull is built from a list of measured and predicted phases of these elements, in the same method. Most of those were relaxed by a learned potential and then loosely by DFT, which in a few left the potential's cell as it was.", "The states at the Fermi level are averaged over about 0.1 eV.", "A label such as La1 counts that element's sites, in the structure's order.", "Our list of phases has no other structure of this formula, so none was compared."], "structure": {"cell": {"a": 7.181, "b": 8.259, "c": 7.063, "beta": 109.5}, "sites": [["La", "4g", 0.2234, 0.1112, 0.0032], ["La", "4g", 0.2348, 0.3554, 0.4808], ["C", "2e", 0, 0.1322, 0.25], ["S", "2e", 0, 0.6246, 0.25], ["S", "2f", 0.5, 0.3759, 0.25], ["S", "2f", 0.5, 0.8742, 0.25]], "relaxed_in": "r²SCAN", "before_relaxation": {"source": "a calculated one from the Alexandria database", "space_group": "P2/c", "cell": {"a": 7.164, "b": 8.261, "c": 7.046, "beta": 109.5}, "sites": [["La", "4g", 0.2238, 0.111, 0.0026], ["La", "4g", 0.235, 0.355, 0.4811], ["C", "2e", 0, 0.1324, 0.25], ["S", "2e", 0, 0.6243, 0.25], ["S", "2f", 0.5, 0.3761, 0.25], ["S", "2f", 0.5, 0.8745, 0.25]]}}, "values": {"formation_energy_eV_per_atom": -1.909, "energy_above_hull_meV_per_atom": 4, "cohesive_energy_eV_per_atom": 5.93, "band_gap_eV": 0.0, "states_at_fermi_level_per_eV_per_atom": 0.39, "unenhanced_sommerfeld_coefficient_mJ_per_K2_per_mol_of_atoms": 0.91, "density_g_per_cm3": 5.58, "volume_Å3_per_atom": 24.68, "magnetic_order": "none", "dimensions_of_bonding": 3, "is_polar": false, "nearest_neighbours_Å": {"La–C": 2.66, "La–S": 2.9}, "neighbours": {"La1": "2 C at 2.74 and 2.81 Å, 4 S at 2.92 to 3.09 Å and 7 La at 3.68 to 3.98 Å [LaC₂S₄ octahedron, angles 83 to 97°]", "La2": "1 C at 2.66 Å, 5 S at 2.90 to 3.12 Å and 4 La at 3.83 to 3.91 Å [LaCS₅ octahedron, angles 85 to 96°]", "C": "6 La (2 at 2.66, 2 at 2.74 and 2 at 2.81 Å)", "S1": "6 La (2 at 2.93 and 4 at 2.94 Å)", "S2": "6 La (2 at 2.90, 2 at 3.07 and 2 at 3.12 Å)", "S3": "6 La (2 at 2.90, 2 at 2.92 and 2 at 3.09 Å)"}, "lowest_mixture_of_other_formulas": [{"formula": "La6CS5", "space_group": "C2/m", "share_of_atoms": 0.857, "formation_energy_eV_per_atom": -2.09, "structure_is_from": "Alexandria"}, {"formula": "La2C2S", "space_group": "C2/m", "share_of_atoms": 0.089, "formation_energy_eV_per_atom": -1.233, "structure_is_from": "our own calculations"}, {"formula": "La2C", "space_group": "R-3m", "share_of_atoms": 0.054, "formation_energy_eV_per_atom": -0.223, "structure_is_by_analogy": true}], "energy_above_that_mixture_meV_per_atom": 4}, "notes_on_the_results": {"notes": ["Through its 2 C and 4 S, La1 shares edges with 12 La, and corners with 6 La (La–C/S–La 173 to 176°). Through its 1 C and 5 S, La2 shares edges with 12 La, and corners with 6 La (La–C/S–La 173 to 176°).", "The formation energy is relative to double hcp La, graphite and orthorhombic S₈.", "The relaxed crystal is itself among the listed phases, one from Alexandria.", "No lower state came from starting with parallel spins."]}, "run_times": {"relaxation_and_ground_state": ["The learned potential PET-MAD, first guess at the structure, which DFT may not use (16 atoms): 11 s on 4 vCPUs (Intel Xeon).", "r²SCAN single point (16 atoms, 36 k-points, spin-polarised): 28 s on 4 vCPUs (AMD EPYC).", "r²SCAN single point, 4 runs (16 atoms): from 10 s (90 k-points, light settings) to 22 s (210 k-points) on 16 vCPUs (AMD EPYC), summing to 65 s.", "r²SCAN relaxation, 2 runs (16 atoms): 21 s (120 k-points, 5 steps) and 33 s (210 k-points, 4 steps) on 16 vCPUs (AMD EPYC).", "r²SCAN single point with band energies (16 atoms, 120 k-points, bands at 196 k-points): 29 s on 16 vCPUs (AMD EPYC).", "Together these used 42 vCPU-minutes."]}}